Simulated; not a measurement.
{"formula": "Rb4Hg3Cl10", "space_group": "I4/mmm", "property": "orbital make-up of the electronic states", "method": {"name": "r²SCAN+rVV10, with Löwdin's projections of the states", "program": "our DFT code", "known_error": "In our tests on 61 crystals, our DFT code and VASP agreed within 0.05 eV on a centre and 1 point on a share nine times in ten, but another choice of orbitals often changes a share by 10 to 60% of itself, and typically moves a centre by 0.1 eV, or by 0.3 for an early metal's d and 0.7 for a metal's p."}, "notes": ["Our DFT code projects the states on free atoms' orbitals, made orthogonal by Löwdin's method, and our own script averages over energy, so counts and shares are approximate.", "A shell's centre is the mean energy of the middle 80% of its filled states, over all its element's atoms, and its marks are the means around their 10% and 90% points. Its count includes its share of the bonds, so a formally empty shell has one too.", "Energies are from the valence-band top, and states are counted down to −17 eV. A shell may have gaps between its marks, so its centre is a mean and needn't be a level. Weight in a distant band can pull a mark far out, and the centre too.", "The shares of the highest filled and the lowest empty state are means over any states that are degenerate with them. Those within 0.3 eV can differ, since a flatter band nearby can outweigh that state.", "These states are calculated without spin–orbit coupling, which would split Hg 5d and Rb 4p."], "caution": "Some of these results are doubtful; see the notes after them.", "values": {"filled_shells": {"Rb 4p": {"electrons_per_atom": 6.0, "centre_eV": -9.69, "lower_mark_eV": -9.8, "upper_mark_eV": -9.6}, "Hg 5d": {"electrons_per_atom": 10.0, "centre_eV": -5.9, "lower_mark_eV": -6.6, "upper_mark_eV": -3.9}, "Cl 3p": {"electrons_per_atom": 5.7, "centre_eV": -2.07, "lower_mark_eV": -4.5, "upper_mark_eV": -1.2}}, "shares_within_0.3_eV_of_the_valence_band_top_percent": {"Cl 3p": 79, "Hg 5d": 20, "the rest": 1}, "shares_within_0.3_eV_of_the_conduction_band_bottom_percent": {"Cl 3p": 18, "the rest": 81}, "shares_of_the_highest_filled_state_percent": {"Cl 3p": 79, "Hg 5d": 21}, "shares_of_the_lowest_empty_state_percent": {"Cl 3p": 15, "the rest": 85}}, "structure": {"cell": {"a": 5.265, "c": 36.604}, "sites": [["Rb", "4e", 0, 0, 0.3025], ["Rb", "4e", 0, 0, 0.432], ["Hg", "2a", 0, 0, 0], ["Hg", "4e", 0, 0, 0.1445], ["Cl", "4c", 0, 0.5, 0], ["Cl", "4e", 0, 0, 0.0714], ["Cl", "4e", 0, 0, 0.2145], ["Cl", "8g", 0, 0.5, 0.1384]], "relaxed_in": "r²SCAN+rVV10", "starting_structure": "a calculated one from the Alexandria database"}, "ground_state": {"method": "r²SCAN+rVV10", "program": "our DFT code", "energy_above_hull_meV_per_atom": 32, "magnetic_order": "none"}, "notes_on_the_results": {"notes": ["The highest energy at which Rb 4p holds most of the states is −9.62 eV, and the next band begins 2.80 eV above that.", "The rest of the states lies in shells that aren't named, such as most elements' outer s, or in no orbital, as between the atoms. At the conduction-band bottom it is so large that the named shells are a poor description. Most metals' empty p shells aren't projected on, so their neighbours' counts and shares take in part of that weight.", "The remaining notes are on the crystal's structure and ground state.", "In r²SCAN+rVV10, a gap as narrow as this crystal's is often half the real one, or less."]}, "run_times": {"this_property": ["Our DFT code, r²SCAN+rVV10 single point with density of states (17 atoms, 6×6×6 k-mesh, 11×11×11 k-mesh for the density of states): 66 s on 16 vCPUs (Intel Xeon)."]}}